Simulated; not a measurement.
{"formula": "Tl2SbBr5", "space_group": "C2", "property": "Mössbauer parameters", "of": {"nucleus": "121Sb"}, "method": {"name": "r²SCAN+rVV10", "program": "dft", "known_error": "In our tests its isomer shifts missed 16 measured ones by 0.5 mm/s on average, and its quadrupole couplings missed 83 measured ones of various elements, three of them Sb's, by 10% in the median."}, "notes": ["The parameters are for atoms at rest. Velocities are for the γ ray of 37.13 keV. The coupling is eQVzz, for the ground level's tabulated quadrupole moment Q of −543 mb (Stone, IAEA, INDC(NDS)-0833, 2021).", "The isomer shift is against InSb, from the density at the nucleus by a straight line that is fitted to the measured shifts of 16 sites. In our tests that line put InSb itself at +0.47 mm/s, and not at zero. How well it ranks similar crystals hasn't been tested.", "Spin–orbit coupling is left out, which can move the gradients at and beside Tl and Sb. In our tests it moved some heavy elements' by next to nothing, and Bi's in Bi₂Se₃ by over half.", "The remaining notes are on the crystal's structure and ground state.", "Without spin–orbit coupling, the gap in r²SCAN+rVV10 of a halide of Tl or Pb is typically about 10% too narrow."], "caution": "The crystal's structure or ground state is in some doubt; see the notes after the results.", "values": {"sites": {"Sb": {"isomer_shift_mm_per_s": -8.15, "quadrupole_coupling_mm_per_s": -0.54, "Vzz_1e21_V_per_m2": 1.23, "asymmetry": 0.49, "Vzz_axis": "towards a neighbouring Br"}}}, "structure": {"cell": {"a": 12.837, "b": 5.915, "c": 9.312, "beta": 117.64}, "sites": [["Tl", "4c", 0.2157, 0, 0.7204], ["Sb", "2a", 0, -0.0041, 0], ["Br", "2a", 0, 0.4385, 0], ["Br", "4c", 0.0455, 0.9948, 0.3221], ["Br", "4c", 0.2433, 0.0004, 0.1153]], "relaxed_in": "r²SCAN+rVV10", "starting_structure": "a calculated one from the Alexandria database"}, "ground_state": {"method": "r²SCAN+rVV10", "program": "dft", "energy_above_hull_meV_per_atom": 78, "magnetic_order": "none"}, "notes_on_the_results": {"notes": ["By Löwdin's projections, Sb's valence shell holds 1.92 s and 2.17 p electrons, of which the p orbital along the axis of Vzz holds 0.72 electrons, and the two across it 0.72 each on average. These counts move charge from anions to cations, so they compare only between sites with like neighbours, and to about 0.03 electron. In our tests an imbalance of under 0.2 electron followed the gradient poorly. In a few test crystals an s electron was worth about −19 mm/s of shift, and a p electron +1.", "The remaining notes are on the crystal's structure and ground state.", "The crystal lies 78 meV per atom above another structure of this formula, one built by analogy with a form of Tl₂PuBr₅, in space group Pnma."]}, "run_times": {"this_property": ["r²SCAN+rVV10 single point with electric field gradients (8 atoms, 162 k-points): 21 s on 16 vCPUs (Intel Xeon).", "r²SCAN+rVV10 single point (8 atoms, 162 k-points): 13 s on 16 vCPUs (Intel Xeon).", "Together these used 9.1 vCPU-minutes."]}}